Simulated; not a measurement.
{"formula": "TlCuAlF6", "space_group": "C2", "property": "band gap", "method": {"name": "HSE06, without phonons or spin–orbit coupling, but for the values that name the coupling", "program": "dft", "known_error": "In our tests on 44 magnetic insulators of 3d metals, HSE06 missed the measured gap, mostly an edge of absorption, by 0.7 eV on average, and was usually too wide."}, "notes": ["The least direct gap is taken within one spin.", "HSE06's band edges were sought on its k-mesh, at points where the ground state's bands lie at or near their edges, and where its own levels pointed to a narrower gap. So a place that symmetry doesn't fix is usually taken from those bands, and is only rough.", "Excitations within a partly filled d shell can absorb light far below this gap.", "That is with the moments along c, and is only an estimate, since a magnet's band edges may be other states in the two methods.", "Coordinates of k are in the reciprocal axes of the conventional cell.", "The remaining notes are on the crystal's structure and ground state.", "r²SCAN can choose the wrong magnetic order, or give one to a crystal that really has none."], "caution": "The crystal's structure or ground state is in some doubt; see the notes after the results.", "structure": {"cell": {"a": 5.094, "b": 9.032, "c": 6.051, "beta": 90.47}, "sites": [["Tl", "2a", 0, 0, 0], ["Cu", "2b", 0, 0.3307, 0.5], ["Al", "2b", 0, 0.666, 0.5], ["F", "4c", 0.136, 0.5215, 0.3334], ["F", "4c", 0.1808, 0.8086, 0.3399], ["F", "4c", 0.2228, 0.1849, 0.3145]], "relaxed_in": "r²SCAN", "starting_structure": "a calculated one from the Alexandria database"}, "values": {"band_gap_eV": 4.0, "gap_type": "indirect", "valence_top_at": "near k = (0.25, 0.75, −0.17)", "conduction_bottom_at": "near k = (0.46, 0, −0.17)", "least_direct_gap_eV": 4.07, "least_direct_gap_at": "near k = (0.25, 0.75, −0.17)", "band_gap_with_spin_orbit_eV": 3.99, "sizes_of_the_largest_moments_within_atomic_spheres_μB": {"Cu": 0.83}}, "ground_state": {"method": "r²SCAN", "program": "dft", "energy_above_hull_meV_per_atom": 43, "band_gap_eV": 1.13, "band_gap_with_spin_orbit_eV": 1.13, "magnetic_order": "ferromagnetic", "kind_of_order_is_decided_in_this_method": false}, "notes_on_the_results": {"notes": ["Both edges belong to the minority spin.", "The gap with spin–orbit coupling is HSE06's, less the 0.01 eV that the coupling takes from the gap in r²SCAN on this structure.", "The remaining notes are on the crystal's structure and ground state.", "The crystal's relaxation began in space group P312 with 9 atoms in the primitive cell, and didn't keep that symmetry.", "The magnetic order is undecided, since the lowest states are too close to rank with confidence."]}, "run_times": {"this_property": ["HSE06 single point with band energies (9 atoms, 48 k-points, bands at 5 k-points, spin-polarised): 58 s on 16 vCPUs (Intel Xeon)."]}}